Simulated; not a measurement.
{"formula": "PtIn2Bi2Se2", "space_group": "C2/m", "property": "plasma frequency and Fermi velocity", "method": {"name": "r²SCAN+rVV10", "program": "The DFT code and BoltzTraP2 26.3.1", "known_error": "In our tests on 28 metals, its plasma frequencies missed the measured ones by 13% in the median and were mostly too high, most of all in the magnets Fe and FeSn, at 1.7 and 2.6 times the measured."}, "notes": ["BoltzTraP2 interpolated the bands from 348 irreducible k-points. The sums over the Fermi surface are at 300 K, without spin–orbit coupling. The plasma frequency is Drude's, unscreened. All electrons are taken to have one mean free path λ, which isn't calculated. Correlations that make electrons heavier are left out."], "structure": {"cell": {"a": 15.727, "b": 3.94, "c": 6.306, "beta": 108.33}, "sites": [["Pt", "2a", 0, 0, 0], ["In", "4i", 0.1633, 0, 0.2849], ["Bi", "4i", 0.4476, 0, 0.2427], ["Se", "4i", 0.2223, 0, 0.735]], "relaxed_in": "r²SCAN+rVV10", "starting_structure": "a calculated one from the Alexandria database"}, "values": {"plasma_frequency_eV": 3.25, "rms_fermi_velocity_1e5_m_per_s": 5.59, "resistivity_times_mean_free_path_1e-16_ohm_m2": 27.7, "lowest_plasma_frequency_eV": 2.23, "highest_plasma_frequency_eV": 4.11, "resistivity_times_mean_free_path_along_best_axis_1e-16_ohm_m2": 18.8, "resistivity_times_mean_free_path_along_worst_axis_1e-16_ohm_m2": 52.7}, "ground_state": {"method": "r²SCAN+rVV10", "program": "dft", "energy_above_hull_meV_per_atom": 60, "magnetic_order": "none"}, "notes_on_the_results": {"notes": ["The plasma frequency is 4.11 eV along b, 3.12 at 3° from a and 2.23 at 3° from the normal to the ab plane, with a root mean square of 3.25. On their own k-mesh, these sums have 0.34 states per eV and atom at the Fermi level.", "The resistivity times λ is 18.8 × 10⁻¹⁶ Ω m² along b, 27.7 at 2° from a and 52.7 at 2° from the normal to the ab plane, with a harmonic mean of 27.7.", "The remaining notes are on the crystal's structure and ground state.", "Spin–orbit coupling takes the ground state's density of states at the Fermi level from 0.34 to 0.42 per eV per atom."]}, "run_times": {"this_property": ["r²SCAN+rVV10 single point with band energies, 3 runs (7 atoms, 240 k-points): from 11 s (bands at 348 k-points) to 19 s (bands at 320 k-points) on 16 vCPUs (AMD EPYC), summing to 42 s.", "BoltzTraP2, band interpolation and Boltzmann transport, 2 runs (7 atoms, 4 bands): 3 s (128 irreducible k-points) and 4 s (348 irreducible k-points) on 4 vCPUs (AMD EPYC).", "Together these used 12 vCPU-minutes."]}}